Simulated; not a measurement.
{"formula": "(NH4)2V3O8", "space_group": "P4bm", "property": "magnetic ordering temperature, exchange couplings and magnons", "method": {"name": "r²SCAN+U+rVV10 (U = 1 eV on V) fit to collinear orders' energies, with a classical Monte Carlo", "program": "The DFT code and UppASD 6.0.2", "known_error": "On oxides and fluorides with a U it was mostly too low, and came within a quarter of the measured ordering temperature for 7 of 9 in our first test but only 1 of 11 in a second, where it gave 0.1 to 2 times the measured one, and it was far too high for a ferromagnetic iodide."}, "notes": ["These values belong to the calculated collinear order, which may well not be the real one, and another order would have others.", "The couplings are from the energies of collinear orders, with the relaxed crystal held. 13 runs were made, in cells of up to 84 atoms. The k-meshes have 12 to 27 points.", "The Curie–Weiss temperature is much rougher than an ordering temperature, and can have the wrong sign where couplings compete.", "A coupling's neighbours are the number of such pairs that an atom of its first site has, on average.", "With the same couplings, quantum spins S would have mean-field and Curie–Weiss temperatures (S + 1)/S times as large as these classical ones.", "With a U the couplings and magnons may still be too strong. Classical spins order too low, which can hide that in the temperature.", "An element's sites are numbered as they come in the structure.", "The remaining notes are on the crystal's structure and ground state.", "r²SCAN+U+rVV10 can choose the wrong magnetic order, or give one to a crystal that really has none.", "A U can give moments to a compound with one d electron that really has none, as it does the metal SrVO₃, and VO₂, whose ions really pair."], "caution": "Some of these results are doubtful; see the notes after them.", "structure": {"cell": {"a": 8.867, "c": 5.445}, "sites": [["N", "4c", 0.1734, 0.6734, 0], ["H", "4c", 0.107, 0.607, 0.1087], ["H", "4c", 0.2436, 0.7436, 0.1008], ["H", "8d", 0.1065, 0.7394, 0.8905], ["V", "2a", 0, 0, 0.5357], ["V", "4c", 0.3674, 0.8674, 0.5387], ["O", "2a", 0, 0, 0.2427], ["O", "2b", 0.5, 0, 0.6577], ["O", "4c", 0.3724, 0.8724, 0.2378], ["O", "8d", 0.0818, 0.1934, 0.6467]], "relaxed_in": "r²SCAN+U+rVV10 (U = 1 eV on V)", "starting_structure": "a measured one from the Crystallography Open Database"}, "values": {"curie_temperature_K": 1.9, "mean_field_temperature_K": 3.7, "curie_weiss_temperature_K": 3.7, "model_keeps_the_order": true, "magnon_bandwidth_meV": 3.7, "spin_wave_stiffness_meV_Å2": 4.5, "exchange_stiffness_pJ_per_m": 0.01, "mean_spins_with_what_they_induce_μB": {"V1": 1.0}, "chief_couplings": [{"pair": "V1–V1", "distance_Å": 6.27, "neighbours": 4, "J_meV": 0.23}, {"pair": "V1–V1", "distance_Å": 8.3, "neighbours": 8, "J_meV": 0.0}, {"pair": "V1–V1", "distance_Å": 8.87, "neighbours": 4, "J_meV": 0.01}]}, "ground_state": {"method": "r²SCAN+U+rVV10", "program": "dft", "energy_above_hull_meV_per_atom": 35, "magnetic_order": "ferromagnetic", "kind_of_order_is_decided_in_this_method": false}, "notes_on_the_results": {"notes": ["They are fitted to E = −Σ J e·e over pairs of unit vectors, so a positive J favours parallel spins. There are 4 couplings, out to 8.9 Å, which take in those of longer bonds. Of the couplings, 1 is too small to tell from none, and taken as none. The fit misses the energies by 0.00 meV per spin, where those energies span 0.92 meV per spin.", "All of one atom's couplings add up to: V1 +0.95 meV.", "In the model this order is stable against every small turn, so no spiral, canting or other order lies lower.", "In one direction its order has next to no stiffness, since its layers or chains are hardly coupled or since couplings cancel, and a lone layer or chain of such spins never quite orders. So the Monte Carlo's figure is only an estimate: the temperature at which the order spreads across the finite sample that was simulated, or across one of its layers. Whether and where the real crystal orders would depend on its anisotropy and on quantum fluctuations, which are left out.", "The magnons are from linear spin-wave theory without anisotropy. Their stiffness is the geometric mean of three principal values that run from 0.24 to 19 meV Å².", "The remaining notes are on the crystal's structure and ground state.", "The magnetic order is undecided, since the lowest states are too close to rank with confidence."]}, "run_times": {"this_property": ["r²SCAN+U+rVV10 single point, 13 runs (spin-polarised): from 15 s (42 atoms, 24 k-points) to 64 s (84 atoms, 3×3×3 k-mesh) on 16 vCPUs (AMD EPYC), summing to 8.5 min.", "UppASD, classical Heisenberg Monte Carlo temperature scan with the model's ground state and spin waves (2 spins and 16 couplings per cell, supercells of some thousands of spins): 24 s on 16 vCPUs (AMD EPYC).", "Together these used 2.4 vCPU-hours."]}}